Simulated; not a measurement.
{"formula": "VRhSn", "space_group": "F-43m", "property": "piezoelectric response", "method": {"name": "r²SCAN, from the Berry phases and stresses of strained cells, the Born charges and the vibrations at Γ, at 0 K", "program": "dft", "known_error": "In our tests of r²SCAN on three crystals like wurtzite, d₃₃ was 2 to 20% from the measured one, and a soft crystal's coefficients, or those whose electrons' and atoms' parts largely cancel, can be much further off."}, "notes": ["The coefficients are the independent ones of one domain, in Voigt's notation, with x along a and y in the plane of a and b. e is for a held strain, and d for a free crystal. Both change sign in the inverted crystal.", "The values leave out spin–orbit coupling.", "The remaining notes are on the crystal's structure and ground state.", "In an intermetallic compound, boride, carbide or silicide of a transition metal, the gap in r²SCAN can be too wide as well as too narrow."], "structure": {"cell": {"a": 6.015}, "sites": [["V", "4a", 0, 0, 0], ["Rh", "4c", 0.25, 0.25, 0.25], ["Sn", "4b", 0.5, 0.5, 0.5]], "relaxed_in": "r²SCAN", "starting_structure": "a calculated one from the Open Quantum Materials Database"}, "values": {"largest_longitudinal_e_C_per_m2": 1.92, "largest_longitudinal_d_pC_per_N": 18.9, "largest_shear_d_pC_per_N": 32.8, "size_of_hydrostatic_d_pC_per_N": 0.0, "largest_longitudinal_g_mV_m_per_N": 42.3, "largest_thickness_coupling_k2_percent": 3.9, "largest_shear_thickness_coupling_k2_percent": 12.2, "largest_clamped_film_e31f_C_per_m2": 2.17, "largest_harvesting_figure_GPa": 11.4, "e_C_per_m2": {"e14": -1.66}, "d_pC_per_N": {"d14": -32.8}, "elastic_constants_GPa": {"C11": 231, "C12": 128, "C44": 50.7}}, "ground_state": {"method": "r²SCAN", "program": "dft", "energy_above_hull_meV_per_atom": 69, "magnetic_order": "none"}, "notes_on_the_results": {"notes": ["The longitudinal e is largest in size along [111], at −1.92 C/m². Of that, −0.50 comes from the electrons with the atoms held, and −1.42 from the atoms' shifts, to which the vibration at 227 cm⁻¹ (62% Rh, 26% Sn and 12% V, by kinetic energy) gives −2.24.", "A plate's most nearly longitudinal thickness vibration has a coupling k² of up to 3.9%, with the plate's normal along [111]. Along it, the static permittivity with the cell held is 44.4, and the stiffness against stretching is 230 GPa. A shear thickness vibration's k² is up to 12.2%, with the normal along [110]. Its motion is along (x, y, z) = (0.00, 0.00, 1.00), with an e of 1.66 C/m² in size and a stiffness at zero field of 50.7 GPa. The static permittivity along that normal is 44.4.", "In a film that its substrate holds in the plane, the transverse coefficient e₃₁,f, which is the charge on its faces for a stretch in the plane, is up to 2.17 C/m² in size, with the film's normal along (x, y, z) = (0.48, 0.48, 0.73). With that normal, e₃₁,f is +2.17 C/m² for a stretch along (x, y, z) = (0.71, −0.71, 0.00), against +1.43 for one across that. Of the +2.17, +0.57 comes from the electrons with the atoms held, and +1.60 from the atoms' shifts, to which the vibration at 227 cm⁻¹ (62% Rh, 26% Sn and 12% V, by kinetic energy) gives +2.54. The harvesting figure e₃₁,f²/ε is up to 11.4 GPa, with the normal along (x, y, z) = (0.49, 0.49, 0.72), where the film's relative permittivity is 46.8.", "In size, the largest longitudinal d is 18.9 pC/N, along [111]. The largest voltage coefficient g of a plate with electrodes on its faces, which is d over the free crystal's permittivity, both along its normal, is 42.3 mV m/N, along [111]. The largest shear coefficient of any cut is 32.8 pC/N in size, with the field along [001], and the shear in the plane normal to the field. The crystal isn't polar, so an equal pressure on all sides gives no polarisation."]}, "run_times": {"this_property": ["r²SCAN DFPT Γ-point phonons, permittivity and Born charges with their ground state (3 atoms, 432 k-points, 12×12×12 k-mesh for the density and further k-points of its own for the field's response): 31 s on 4 vCPUs (Intel Xeon).", "r²SCAN single point with Berry-phase polarisation, 3 runs (3 atoms, 8×8×8 k-mesh): 5 to 8 s each on 4 vCPUs (Intel Xeon), summing to 21 s.", "Together these used 3.5 vCPU-minutes."]}}